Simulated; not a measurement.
{"formula": "CsTa(AsO4)2", "space_group": "C2/m", "property": "electric field gradients and quadrupole couplings", "method": {"name": "r²SCAN", "program": "dft", "known_error": "In our tests on 74 crystals, 83 quadrupole couplings of various elements lay typically 10% from the measured ones, and within 25% four times in five, though small ones can be far off."}, "notes": ["The gradients are for atoms at rest. Vzz is the tensor's principal value of largest size. A coupling is the size of eQVzz/h, for the isotope's tabulated quadrupole moment Q (Stone, IAEA, INDC(NDS)-0833, 2021). A site's number counts its element's sites in the structure's order.", "Spin–orbit coupling is left out, which can move the gradients at and beside Ta. In our tests it moved some heavy elements' by next to nothing, and Bi's in Bi₂Se₃ by over half.", "The remaining notes are on the crystal's structure and ground state.", "In a wide-gap oxide of Ti, V, Nb, Ta, Mo or W, the gap in r²SCAN is typically 0 to 15% below the measured edge of absorption, by our tests."], "caution": "Some of these results are doubtful; see the notes after them.", "structure": {"cell": {"a": 8.804, "b": 5.468, "c": 8.98, "beta": 94.42}, "sites": [["Cs", "2a", 0, 0, 0], ["Ta", "2c", 0, 0, 0.5], ["As", "4i", 0.3646, 0, 0.6923], ["O", "4i", 0.218, 0, 0.5567], ["O", "4i", 0.3175, 0, 0.8638], ["O", "8j", 0.027, 0.2527, 0.3467]], "relaxed_in": "r²SCAN", "starting_structure": "a calculated one, made by putting other elements into a structure from the Materials Project or the Crystallography Open Database and relaxing it with the learned potential PET-OMat"}, "values": {"sites": {"Cs": {"Vzz_1e21_V_per_m2": 4.67, "asymmetry": 0.95, "isotope": "133Cs", "quadrupole_coupling_size_MHz": 0.387, "highest_NQR_line_MHz": 0.075}, "Ta": {"Vzz_1e21_V_per_m2": 7.03, "asymmetry": 0.67, "isotope": "181Ta", "quadrupole_coupling_size_MHz": 539, "highest_NQR_line_MHz": 110}, "As": {"Vzz_1e21_V_per_m2": -12.6, "asymmetry": 0.14, "Vzz_axis": "towards a neighbouring O", "isotope": "75As", "quadrupole_coupling_size_MHz": 94.7, "highest_NQR_line_MHz": 47.5}, "O1": {"Vzz_1e21_V_per_m2": 12.2, "asymmetry": 0.04, "isotope": "17O", "quadrupole_coupling_size_MHz": 7.53, "highest_NQR_line_MHz": 2.26}, "O2": {"Vzz_1e21_V_per_m2": 14.9, "asymmetry": 0.01, "isotope": "17O", "quadrupole_coupling_size_MHz": 9.23, "highest_NQR_line_MHz": 2.77}, "O3": {"Vzz_1e21_V_per_m2": 12.2, "asymmetry": 0.07, "isotope": "17O", "quadrupole_coupling_size_MHz": 7.56, "highest_NQR_line_MHz": 2.26}}}, "ground_state": {"method": "r²SCAN", "program": "dft", "energy_above_hull_meV_per_atom": 0, "magnetic_order": "none"}, "notes_on_the_results": {"notes": ["By Löwdin's projections, As's p orbital along the axis of Vzz holds 0.65 electrons, and the two across it 0.66 each on average. These counts move charge from anions to cations, so they compare only between sites with like neighbours, and to about 0.03 electron. In our tests an imbalance of under 0.2 electron followed the gradient poorly.", "Where the asymmetry is near 1, Vzz's sign and axis say little."]}, "run_times": {"this_property": ["r²SCAN single point with electric field gradients (12 atoms, 180 k-points): 17 s on 4 vCPUs (AMD EPYC).", "r²SCAN single point (12 atoms, 180 k-points): 25 s on 4 vCPUs (AMD EPYC).", "Together these used 2.8 vCPU-minutes."]}}